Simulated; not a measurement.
{"formula": "Ra2CaAmO6", "space_group": "P2_1/c", "property": "magnetic ordering temperature, exchange couplings and magnons", "method": {"name": "r²SCAN fit to collinear orders' energies, with a classical Monte Carlo", "program": "The DFT code and UppASD 6.0.2", "known_error": "Our tests had too few crystals with such spins to give its error."}, "notes": ["These values belong to the calculated collinear order, which may well not be the real one, and another order would have others.", "The couplings are from the energies of collinear orders, with the relaxed crystal held. 18 runs were made, in cells of up to 40 atoms. The k-meshes have 32 to 60 points.", "The Curie–Weiss temperature is much rougher than an ordering temperature, and can have the wrong sign where couplings compete.", "With the same couplings, quantum spins S would have mean-field and Curie–Weiss temperatures (S + 1)/S times as large as these classical ones.", "The remaining notes are on the crystal's structure and ground state.", "The crystal's structure is within 0.1 Å of space group C2/m.", "Nearly all the compounds of Am and Ra from which the hull is built are copies of like elements' compounds, so a missing competing phase is likelier than usual.", "A partly filled 5f shell has several states in r²SCAN, and a calculation can end in one that is up to 0.1 eV per atom above the lowest, with another gap and another ranking of the magnetic orders. In our tests against measurement, r²SCAN bound trivalent americium too weakly, by about 0.8 eV for each Am atom, and tetravalent by 0.4. So it can make americium divalent where it really isn't.", "r²SCAN puts the filled 5f levels of americium too high and the empty ones too low, so the real gap may be much wider than r²SCAN's, as it was by 1.5 to 2 eV in our tests of three dioxides.", "r²SCAN can choose the wrong magnetic order, or give one to a crystal that really has none."], "caution": "Some of these results are doubtful; see the notes after them.", "structure": {"cell": {"a": 6.18, "b": 6.148, "c": 10.707, "beta": 125.26}, "sites": [["Ra", "4e", 0.2496, 0.0027, 0.75], ["Ca", "2a", 0, 0, 0], ["Am", "2d", 0.5, 0, 0.5], ["O", "4e", 0.2302, 0.0009, 0.2623], ["O", "4e", 0.2777, 0.7309, 0.0159], ["O", "4e", 0.285, 0.2593, 0.0159]], "relaxed_in": "r²SCAN", "starting_structure": "a guess, made by putting other elements into another crystal's structure, with its cell estimated from like compounds, by learned potentials and a fit to DFT's volumes"}, "values": {"neel_temperature_K": null}, "ground_state": {"method": "r²SCAN", "program": "dft", "energy_above_hull_meV_per_atom": 0, "magnetic_order": "antiferromagnetic", "kind_of_order_is_decided_in_this_method": false}, "notes_on_the_results": {"notes": ["Because of the f moments of Am, none of the figures below is given as a value.", "They are fitted to E = −Σ J e·e over pairs of unit vectors, so a positive J favours parallel spins. There are 6 couplings, out to 8.7 Å, which take in those of longer bonds. The fit has no separate term for one bond within that reach, at 8.72 Å, so its coupling is either missing or taken in by others. The fit misses the energies by 0.02 meV per spin, where those energies span 5.5 meV per spin. The spins are Am 3.0 μB, by the orders' net moments. Spin–orbit coupling is left out, and the functional describes the f moments of Am badly, so what follows may be far from the truth.", "The chief couplings in meV, each with the first atom's number of such neighbours and how their spins lie: Am–Am +0.46 (2 at 6.15 Å, parallel), +0.71 (4 at 6.17 Å, parallel), +0.49 (4 at 6.17 Å, opposed), +0.22 (2 at 6.17 Å, opposed), −1.12 (2 at 8.72 Å, opposed), −0.43 (2 at 8.74 Å, opposed).", "All of one atom's couplings add up to: Am +4.42 meV. In such a sum each counts as positive where it favours this order. In the model, parallel spins lie 0.68 meV per spin above this order, with the structure held.", "In the model this order is stable against every small turn, so no spiral, canting or other order lies lower.", "In a classical Monte Carlo (UppASD) it orders at 11 K, against 17 K in mean field. The order's stiffness depends on distant couplings, which stand in for all longer ones, so the Monte Carlo's figure is rough. Couplings that oppose this order cancel 35% of those that favour it. The Monte Carlo's figure is sensitive to errors in that share. The Curie–Weiss temperature is +12 K for these classical spins.", "Magnons, by UppASD's linear spin-wave theory without anisotropy: their band is 4.2 meV wide, and long waves travel at 1.00 km/s in the fastest direction and 0.31 in the slowest. But the long waves depend too much on distant couplings for that to be given as a value.", "The remaining notes are on the crystal's structure and ground state.", "The ground state's moments on americium are the spins alone, without the orbital moments that spin–orbit coupling brings. The real moments on americium, and their order, may be quite different, or they may vanish.", "The magnetic order is undecided, since the lowest states are too close to rank with confidence.", "The gap depends on the order: in r²SCAN and on the same k-points, another state, with a net moment of 3.0 μB per formula unit, has a gap that is 0.12 eV narrower.", "The ground state's band edges weren't searched for again with spin–orbit coupling, so its gap with that may be too wide."]}, "run_times": {"this_property": ["r²SCAN single point, 17 runs (spin-polarised): from 77 s (20 atoms, 60 k-points) to 32 min (40 atoms, 32 k-points) on 16 vCPUs (Intel Xeon), summing to 2.5 h.", "UppASD, classical Heisenberg Monte Carlo temperature scan with the model's ground state and spin waves (4 spins and 32 couplings per cell, supercells of some thousands of spins): 21 s on 16 vCPUs (AMD EPYC).", "Together these used 40 vCPU-hours."]}}